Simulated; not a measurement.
{"formula": "Sr2CaO3", "space_group": "P-3m1", "property": "point defect", "of": {"defect": "Li on Ca's site"}, "method": {"name": "r²SCAN supercell at one k-point, searched from several starting structures in PBEsol, corrected for its size, and set against HSE06's band edges", "program": "VASP 6.6.1, with our DFT code for the band edges and the permittivity, and pydefect 0.10.1 for the correction", "known_error": "Twenty-four acceptors' levels were 0.26 eV from measured ones on average, and mostly too deep, and localised holes were up to 0.8 eV too deep; formation energies were 0.5 eV off for Schottky and Frenkel pairs, nearly all in halides, and a like calculation of neutral oxygen vacancies was 0.8 eV off."}, "notes": ["Charges from +3 to −1 were calculated, in a supercell of 54 atoms whose images lie 10.7 Å apart. There, at one mean-value k-point, away from Γ, VASP relaxed 15 defect structures with PBEsol, and then, with r²SCAN, the best at each charge that the defect held. A relaxation stops, often at its first step in the second functional, once it is predicted to gain under 4 meV more in the first or 8 meV in the second, and that gain is counted. One that runs out of steps may have up to 50 meV left. The size correction (after Kumagai and Oba) uses a static permittivity of 16.2 to 16.4 by axis.", "The remaining notes are on the crystal's structure and ground state.", "The gap in r²SCAN is typically 20 to 30% too narrow, by our tests."], "caution": "Some of these results are doubtful; see the notes after them.", "structure": {"cell": {"a": 3.561, "c": 8.746}, "sites": [["Sr", "2d", "1/3", "2/3", 0.327], ["Ca", "1a", 0, 0, 0], ["O", "1b", 0, 0, 0.5], ["O", "2d", "1/3", "2/3", 0.8459]], "relaxed_in": "r²SCAN", "starting_structure": "a calculated one from the Open Quantum Materials Database"}, "values": {"host_band_gap_eV": 4.87, "stable_charges": null, "transition_levels": [{"charges": "+2/+1", "above_valence_band_eV": null, "below_conduction_band_eV": null}, {"charges": "+1/0", "above_valence_band_eV": null, "below_conduction_band_eV": null}, {"charges": "0/-1", "above_valence_band_eV": 1.05, "below_conduction_band_eV": 3.82, "kind": "hole localised at the defect"}], "formation_energy_with_fermi_level_at_valence_band_top_eV": {"+2": 1.29, "+1": null, "0": 1.65, "-1": 2.7}, "formation_energy_with_fermi_level_in_mid_gap_eV": 0.27, "growth_for_these_energies": {"favours_the_defect": "most", "chemical_potentials_from_elements_at_0_K_eV": {"Li": -2.42, "Ca": -5.34}, "in_equilibrium_with": ["the phases into which the crystal would decompose, in its place", "O₂ gas at 1000 K and 1 bar", "solid CaO from the Materials Project", "solid Li₂O from the Materials Project"]}, "unpaired_electrons": {"+2": 1, "+1": 0, "0": 1, "-1": 0}, "capture_of_a_carrier": {"charge_before": 0, "captures": "electron", "zero_phonon_line_eV": 3.82, "relaxation_energy_eV": 0.91, "mean_phonon_energy_meV": 45, "huang_rhys_factor": 20.1, "classical_barrier_to_nonradiative_capture_eV": 2.33, "emission_peak_if_radiative_eV": 2.91, "emission_width_at_300_K_eV": 0.57}}, "ground_state": {"method": "r²SCAN", "program": "our DFT code", "energy_above_hull_meV_per_atom": 25, "magnetic_order": "none"}, "notes_on_the_results": {"notes": ["Aligned by the mean electrostatic potential, HSE06's valence-band top lies 0.74 eV below r²SCAN's, and its conduction-band bottom 0.32 eV above r²SCAN's, whose gap is 3.81 eV with the supercell's settings. Unless it is said below, a deep level stays put while those edges move, so its depth changes by that edge's shift.", "The charges' crossing (+2/−1) lies 0.47 eV above the valence-band top. At the level (0/−1) the hole is localised on a single O (one with 2 Ca, 1 Li and 3 Sr neighbours). Its energy is taken from the orbital that it empties, in the distorted cell with that orbital filled, since r²SCAN would spread it out, and moves with the valence-band top from r²SCAN to HSE06.", "At a charge of −1, it has 3 O at 2.10 to 2.26 Å, where Ca had 6 O at 2.46 Å (of which 3 O are now 2.98 to 3.13 Å away), and lies 0.6 Å off the site. At a charge of +2, with one unpaired electron and 84% of the atoms' spin on four O, it has 4 O at 2.00 to 2.33 Å, where Ca had 6 O at 2.46 Å (of which 2 O are now 2.97 to 3.02 Å away), and lies 0.7 Å off the site, and one O atom has moved 2.1 Å off its site, and two O have formed a bond of 1.45 Å. At a charge of 0 the defect has the localised hole. 78% of its orbital is on one O. The O's bond to Li, of 2.10 Å, lengthens by 1.08 Å, its 2 bonds to Ca, of 2.44 Å, lengthen by 0.06 Å, and its 3 bonds to Sr, of 2.52 to 2.55 Å, change by between −0.05 and +0.08 Å. The O moves 0.33 Å relative to those neighbours.", "At a charge of +1 it or the atoms near it can rearrange, but the best such structure that was found misses being stable by 0.60 eV where it comes nearest: it has 5 O at 2.06 to 2.65 Å, where Ca had 6 O at 2.46 Å (of which 1 O is now 2.72 Å away), and lies 0.4 Å off the site, and 2 O atoms have moved 0.9 to 1.0 Å towards the defect's site, and two O have formed a bond of 1.55 Å.", "These energies put the crystal 25 meV per atom above its competing phases of other formulas, which is within the functional's error, so it is taken as level with them, which narrows the chemical potentials' range or fixes them.", "At a charge of 0 the defect can capture an electron from the conduction-band bottom, which frees 3.82 eV. The atoms then move, by 4.4 amu^½ Å in mass-weighted distance, and give 0.91 eV to phonons, so the emission peaks at 2.91 eV. Of that relaxation, 0.45 eV is the correction for the cell's size, mostly for the ions' polarisation beyond it. The motion and its forces are only those within the cell. By the forces that set off that motion, the phonons' mean energy is 45 meV, and so the Huang–Rhys factor is 20. That makes the band 0.48 eV wide at half its height in the cold, and 0.57 eV at 300 K. The two states' parabolas cross 2.3 eV up, which is the classical barrier to capture without light. Any error in HSE06's gap passes into these energies. Stiff modes rule the phonons' mean energy, so the Huang–Rhys factor is a lower bound. In our tests in GaN, this method's emission peaks were 0.15 to 0.9 eV too low.", "The closed shell at a charge of +1 came out unstable beside a stable open one, from whose structure it wasn't started. So a lower form or spin of it may have been missed, and its energy and levels aren't settled. By this method a hole also traps itself in the perfect crystal, by 0.35 eV, so no more than the rest of its depth binds it to the defect.", "These numbers aren't settled, and are only for information. The charges that came out stable are +2, 0 and −1. With the Fermi level at the valence-band top, the formation energy came out at 2.07 eV at a charge of +1. Counted from the valence-band top, the runs put the level (+2/0) at 0.18 eV.", "O₂ is taken as no richer than at 1000 K and 1 bar, and all else is at 0 K. With the Fermi level less than 2.17 eV below the conduction-band bottom its energy is below zero, so it would form until it had pushed the Fermi level back.", "Only the nearest neighbours are listed, so longer bonds may be left out. HSE06 often makes so wide a gap too narrow, by a few tenths of an eV or, in the widest, by over 2 eV, so levels may lie further from one edge or both than is given, and one just inside the true gap may be missed. The edges' error also passes into the formation energies of charged states, and of those with a shallow or localised carrier."]}, "run_times": {"this_property": ["Our DFT code, r²SCAN single point (6 atoms, 144 k-points): 5 s on 4 vCPUs (AMD EPYC).", "Our DFT code, HSE06 single point with band energies (6 atoms, 81 k-points, bands at 1 k-point): 13 s on 16 vCPUs (AMD EPYC).", "Our DFT code, r²SCAN single point with band energies (6 atoms, 243 k-points, bands at 4 k-points): 5 s on 4 vCPUs (AMD EPYC).", "Our DFT code, r²SCAN DFPT Γ-point phonons, permittivity and Born charges with their ground state (6 atoms, 144 k-points, further k-points of its own for the field's response): 26 s on 4 vCPUs (AMD EPYC).", "pydefect, finite-size charge corrections, 21 runs: 2 to 3 s each on 4 vCPUs (AMD EPYC), summing to 45 s.", "Its runs, timed or not, include those on the perfect crystal, and any on an element, but not those behind its hull of competing phases."]}}